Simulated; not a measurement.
{"formula": "LiLa2TaO6", "space_group": "P2_1/c", "property": "band gap", "method": {"name": "HSE06, without phonons or spin–orbit coupling, but for the values that name the coupling", "program": "dft"}, "notes": ["HSE06's band edges were sought on its k-mesh, at points where the ground state's bands lie at or near their edges, and where its own levels pointed to a narrower gap. So a place that symmetry doesn't fix is usually taken from those bands, and is only rough.", "The change that spin–orbit coupling makes to the gap is from HSE06 made self-consistent with it.", "Coordinates of k are in the reciprocal axes of the conventional cell."], "structure": {"cell": {"a": 5.625, "b": 5.774, "c": 9.723, "beta": 125.03}, "sites": [["Li", "2a", 0, 0, 0], ["La", "4e", 0.2378, 0.0498, 0.7481], ["Ta", "2d", 0.5, 0, 0.5], ["O", "4e", 0.1684, 0.1905, 0.454], ["O", "4e", 0.26, 0.7163, 0.4478], ["O", "4e", 0.354, 0.0313, 0.2602]], "relaxed_in": "r²SCAN", "starting_structure": "a calculated one from the Open Quantum Materials Database"}, "values": {"band_gap_eV": 5.63, "gap_type": "indirect, but nearly direct", "valence_top_at": "near k = (0, 0.47, 0)", "conduction_bottom_at": "zone-boundary point k = (0.5, 0, 0)", "least_direct_gap_eV": 5.64, "least_direct_gap_at": "zone-boundary point k = (0.5, 0, 0)", "band_gap_with_spin_orbit_eV": 5.62, "gap_type_with_spin_orbit": "direct, or nearly so", "least_direct_gap_with_spin_orbit_eV": 5.62}, "ground_state": {"method": "r²SCAN", "program": "dft", "energy_above_hull_meV_per_atom": 3, "band_gap_eV": 4.47, "band_gap_with_spin_orbit_eV": 4.46, "magnetic_order": "none"}, "notes_on_the_results": {"on_the_method": {"known_error": "In our tests on 35 oxides of early transition metals to which it gave over 4 eV, HSE06's gap was always wider than the measured one, mostly an edge of absorption, by 1.0 eV on average."}}, "run_times": {"this_property": ["HSE06 single point with band energies, 2 runs (20 atoms): 19 s (18 k-points, bands at 2 k-points) and 28 s (24 k-points, bands at 8 k-points) on 16 vCPUs (AMD EPYC).", "HSE06+SOC single point with band energies (20 atoms, 18 k-points, bands at 2 k-points): 4.5 min on 16 vCPUs (Intel Xeon).", "Together these used 85 vCPU-minutes."]}}